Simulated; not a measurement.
{"formula": "SrMgF4", "space_group": "Cmc2_1", "property": "point defect", "of": {"defect": "interstitial Sr"}, "method": {"name": "HSE06 supercell at one k-point, with the atoms held where r²SCAN left them after a search in PBEsol, and corrected for its size", "program": "VASP 6.6.1, with our DFT code for the band gap and the permittivities, and pydefect 0.10.1 for the correction", "known_error": "This sort of defect wasn't checked systematically, but donors' levels deeper than 0.1 eV were 0.3 eV from measured ones on average, and anion vacancies' 0.5 eV."}, "notes": ["Charges from +2 to 0 were calculated, in a supercell of 72 atoms whose images lie 10.9 Å apart. There, at one mean-value k-point, away from Γ, VASP relaxed seven defect structures with PBEsol, and then, with r²SCAN, the best at each charge that the defect held. A relaxation stops, often at its first step in the second functional, once it is predicted to gain under 4 meV more in the first or 8 meV in the second, and that gain is counted. One that runs out of steps may have up to 50 meV left. The size correction (after Kumagai and Oba) uses a static permittivity of 6.8 to 16.4 by axis.", "Only its likeliest places were calculated, so a lower one may have been missed. Only the nearest neighbours are listed, so longer bonds may be left out.", "The remaining notes are on the crystal's structure and ground state.", "The gap of a halide in r²SCAN is typically 25 to 35% too narrow, by our tests."], "caution": "Some of these results are doubtful; see the notes after them.", "structure": {"cell": {"a": 3.942, "b": 14.403, "c": 5.61}, "sites": [["Sr", "4a", 0, 0.1578, 0], ["Mg", "4a", 0, 0.4156, 0.0532], ["F", "4a", 0, 0.0844, 0.5743], ["F", "4a", 0, 0.2984, 0.2457], ["F", "4a", 0, 0.3384, 0.7684], ["F", "4a", 0, 0.4659, 0.3888]], "relaxed_in": "r²SCAN", "starting_structure": "a measured one from the Crystallography Open Database"}, "values": {"host_band_gap_eV": 9.12, "stable_charges": [2, 1, 0], "further_charges_may_be_stable": true, "transition_levels": [{"charges": "+2/+1", "above_valence_band_eV": 8.43, "below_conduction_band_eV": 0.69}, {"charges": "+1/0", "above_valence_band_eV": 8.64, "below_conduction_band_eV": 0.49}]}, "ground_state": {"method": "r²SCAN", "program": "our DFT code", "energy_above_hull_meV_per_atom": 18, "magnetic_order": "none"}, "notes_on_the_results": {"notes": ["VASP then ran HSE06 on three of the defect's structures and on the perfect cell, with the atoms held. Those are the states that were stable in r²SCAN or might become so, and the hybrid hasn't tested any other charge. The valence-band top is the perfect cell's highest level, moved by r²SCAN's step from its k-point to the true top, and the gap of 9.1 eV is HSE06's by our DFT code.", "As the Fermi level rises through the gap, the defect's charge goes from +2 to +1, then 0. (+2/+1) lies 8.43 eV above the valence-band top and 0.69 eV below the conduction-band bottom. (+1/0) lies 8.64 eV above the valence-band top and 0.49 eV below the conduction-band bottom. No negative state was found to be stable in the gap.", "Counting from the valence-band top, the study from r²SCAN's energies, in the same gap, has (+2/+1) at 8.29 eV; (+1/0) at 8.69 eV.", "At a charge of +2, it has 7 F at 2.22 to 2.46 Å, and 3 Sr atoms have moved 0.8 Å away from it. At a charge of +1, with one unpaired electron and 59% of the atoms' spin on two Sr, it has 7 F at 2.31 to 2.52 Å, and one F atom has moved 1.1 Å off its site. At a charge of 0, it has 7 F at 2.35 to 2.55 Å, and 2 F atoms have moved 1.2 Å off their sites.", "No run was made at a negative charge, since the search stops where PBEsol shows no level of the defect's own for more electrons, so such a state isn't ruled out.", "The charge +1 is stable by only 0.11 eV, which is within this method's error, so it may not be stable at all. HSE06 often makes so wide a gap too narrow, by a few tenths of an eV or, in the widest, by over 2 eV, so levels may lie further from one edge or both than is given, and one just inside the true gap may be missed.", "Another form of this crystal is 2 meV per atom lower, so this one may be unstable to a distortion that this supercell can't hold."]}, "run_times": {"this_property": ["Our DFT code, r²SCAN single point (12 atoms, 60 k-points): 10 s on 4 vCPUs (AMD EPYC).", "Our DFT code, HSE06 single point with band energies (12 atoms, 36 k-points, bands at 3 k-points): 34 s on 16 vCPUs (AMD EPYC).", "Our DFT code, r²SCAN single point with band energies (12 atoms, 144 k-points, bands at 4 k-points): 12 s on 4 vCPUs (AMD EPYC).", "Our DFT code, r²SCAN DFPT Γ-point phonons, permittivity and Born charges with their ground state (12 atoms, 60 k-points, further k-points of its own for the field's response): 22 s on 16 vCPUs (AMD EPYC).", "pydefect, finite-size charge corrections, 9 runs: 2 s each on 4 vCPUs, summing to 18 s.", "Its runs, timed or not, include those on the perfect crystal, and the semilocal search for the defect's structures."]}}